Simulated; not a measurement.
{"formula": "C26H32Cl4N4O2Pt", "space_group": "P-1", "property": "effective masses", "method": {"name": "r²SCAN+rVV10 without spin–orbit coupling or phonons, as the bare bands' conductivity masses, averaged over each edge's carriers at 300 K", "program": "The DFT code and BoltzTraP2 26.3.1"}, "notes": ["A carrier's mass is the harmonic mean over directions.", "The distance to the next band is the least at one k-point, among the states within 0.1 eV of the edge.", "A density-of-states mass gives the effective density of states at 300 K, and can lie under the conductivity mass where a band isn't parabolic.", "Spin–orbit coupling on its heavy atoms can change the masses markedly.", "Values are capped at 50 mₑ. A heavier mass is only rough, and the interpolation's noise can make it far too light.", "Coordinates of k are in the reciprocal axes of the conventional cell."], "caution": "The crystal's structure or ground state is in some doubt; see the notes after the results.", "values": {"electron_mass_mₑ": "over 50", "electron_masses_by_direction_mₑ": {"along a": "over 50", "at 19° from [01−1]": "over 50", "at 9° from [1−1−1]": "over 50"}, "electron_density_of_states_mass_mₑ": 17, "effective_density_of_conduction_states_at_300_K_per_cm3": 1.7e+21, "conduction_bottom_at": "zone-boundary point k = (0.5, 0, 0)", "distance_to_the_next_conduction_band_eV": 0.24, "hole_mass_mₑ": 14, "hole_masses_by_direction_mₑ": {"at 3° from the normal to the ac plane": 8.1, "at 18° from [10−1]": 17, "at 14° from [101]": 33}, "hole_density_of_states_mass_mₑ": 8.9, "effective_density_of_valence_states_at_300_K_per_cm3": 6.7e+20, "valence_top_at": "zone-boundary point k = (0, 0, 0.5)", "distance_to_the_next_valence_band_eV": 0.14}, "structure": {"cell": {"a": 6.617, "b": 9.923, "c": 11.808, "alpha": 65.94, "beta": 80.79, "gamma": 74.85}, "sites": [["N", "2i", 0.1383, 0.1829, 0.9025], ["N", "2i", 0.249, 0.3762, 0.7486], ["H", "2i", 0.097, 0.8668, 0.6526], ["H", "2i", 0.1041, 0.4364, 0.0905], ["H", "2i", 0.1163, 0.67, 0.7277], ["H", "2i", 0.1789, 0.4411, 0.3571], ["H", "2i", 0.1648, 0.1528, 0.1461], ["H", "2i", 0.2114, 0.0877, 0.4602], ["H", "2i", 0.2288, 0.5891, 0.2157], ["H", "2i", 0.3016, 0.3306, 0.1967], ["H", "2i", 0.3314, 0.7379, 0.6361], ["H", "2i", 0.3447, 0.5925, 0.5044], ["H", "2i", 0.3718, 0.4283, 0.0389], ["H", "2i", 0.4046, 0.5157, 0.3345], ["H", "2i", 0.4289, 0.1505, 0.0927], ["H", "2i", 0.4494, 0.9645, 0.6441], ["H", "2i", 0.4634, 0.0755, 0.7263], ["H", "2i", 0.4673, 0.8632, 0.4337], ["Pt", "1a", 0, 0, 0], ["C", "2i", 0.078, 0.2523, 0.67], ["C", "2i", 0.0787, 0.7563, 0.5323], ["C", "2i", 0.1185, 0.1587, 0.5081], ["C", "2i", 0.1176, 0.6551, 0.3722], ["C", "2i", 0.1573, 0.2658, 0.7739], ["C", "2i", 0.1602, 0.7591, 0.6423], ["C", "2i", 0.1933, 0.6628, 0.4719], ["C", "2i", 0.2019, 0.1631, 0.6075], ["C", "2i", 0.2392, 0.5447, 0.3162], ["C", "2i", 0.2254, 0.2509, 0.9524], ["C", "2i", 0.2609, 0.3634, 0.1018], ["C", "2i", 0.2692, 0.2204, 0.0804], ["C", "2i", 0.4229, 0.0802, 0.6387], ["O", "2i", 0.291, 0.367, 0.8648], ["Cl", "2i", 0.1874, 0.8683, 0.8786], ["Cl", "2i", 0.2864, 0.8873, 0.1234]], "relaxed_in": "r²SCAN+rVV10", "starting_structure": "a measured one from the Crystallography Open Database"}, "ground_state": {"method": "r²SCAN+rVV10", "program": "dft", "energy_above_hull_meV_per_atom": 245, "magnetic_order": "none"}, "notes_on_the_results": {"notes": ["Electrons, whose edge lies at the zone-boundary point k = (0.5, 0, 0): 78 mₑ along a, 1300 at 19° from [01−1] and 1500 at 9° from [1−1−1], with a harmonic mean of 210. Their density-of-states mass, with all bands and valleys, is 16.8 mₑ. At the edge's own wavevector, the next band lies 0.25 eV higher. Among the states within 0.1 eV of the edge, that vertical distance falls to about 0.24 eV.", "The remaining notes are on the crystal's structure and ground state.", "In our tests on crystals of molecules, so narrow a gap in r²SCAN+rVV10 was typically 25 to 40% narrower than HSE06's."], "on_the_method": {"known_error": "We have no test on crystals of molecules or on bands as narrow as its electrons' and holes', whose masses depend strongly on the functional, and whose real carriers often hop as small polarons."}}, "run_times": {"this_property": ["r²SCAN+rVV10 single point with band energies, 4 runs (69 atoms, 18 k-points): from 38 s (bands at 50 k-points) to 2.0 min (bands at 320 k-points) on 16 vCPUs (Intel Xeon), summing to 5.2 min.", "BoltzTraP2, band interpolation and Boltzmann transport (69 atoms, 6 bands, 109 irreducible k-points): 4 s on 4 vCPUs (AMD EPYC).", "Together these used 84 vCPU-minutes."]}}